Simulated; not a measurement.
{"material": "amorphous SiO₂/largely crystalline HfO₂ with an oxide layer of Al, at 10.9×10¹⁴ cations/cm²", "family": "thinner and thicker dipole layers between amorphous silica and largely crystalline hafnia", "design": {"dopant": "Al", "codopant": null, "share": 50, "cations": 12}, "added_cations_1e14_per_cm2": {"Al": 10.88}, "method": "Learned potentials made this structure. NEP89 quenched the two films, and PET-MAD relaxed them, and then, with every mass set to 25 u, melted the middle of the stack at 5000 K, held it at 3200 K for 4.5 ps, cooled it to 1400 K in 9 ps and then to 100 K, and relaxed it. r²SCAN at 500 eV (PAW, Γ point, dipole correction) then relaxed it for up to 12 steps, towards 0.12 eV/Å. Atoms tagged 0 stayed where the potentials put them, and those tagged 2 moved as one body. The undoped stacks' and crystalline oxides' values were calculated beforehand in the DFT code, with the same PAW files. A threshold shift is the vacuum step of a blank, which is the same stack with a layer of HfO₂, less this stack's. The blank's layer has as many cations as this one. What HSE06 adds to the blank is taken from a blank with eight. No cell was tested for whether bonds still join the silica to the hafnia.", "check_against_measurements": "At this dose the method failed its check. With La, Al and Y, mean shifts from the blank were 0.37 V off, where predicting no shift gives 0.29, though the three came out in the measured order. From the stack with no layer, which wasn't the check's zero, they were 0.20 V off. The measured values were interpolated or scaled from other doses, and the other elements and quantities are unchecked at this one. Measured with Al alone, in other stacks: +40 mV for each 10¹⁴/cm² (Suarez-Segovia et al., IEEE Electron Device Letters), and +0.12 V for 0.56 nm of its oxide (Zheng et al., IEEE Transactions on Electron Devices, 2022).", "limits": "There is no silicon channel, gate metal or fixed charge, and the layer was put at the interface by hand. The potentials have no explicit long-range electrostatics. PET-MAD's energies favour large dipoles more than r²SCAN's do, so it probably exaggerates differences between layers. The slab's free faces can set its gap. The melt's height is fixed by an assumed volume for each oxide, which the added thickness mostly repeats.", "note": "This is one small glass. Its step scatters from glass to glass by 0.6 to 1.2 V, depending on the layer, so only the mean of many is a prediction. A state's shares are as the DFT code divides it among the atoms, and another division would give other shares.", "zero_of_the_shifts": "The blank only adds HfO₂ to HfO₂, which should shift nothing, yet its vacuum step lies 0.41 ± 0.05 V from that of the stack with no layer, for an unknown cause. So the zero of these shifts is unsure by about that much, and those from the blank were mostly more negative than the measured ones.", "threshold_shift_of_all_cells_V": {"mean": 0.295, "standard_error": 0.088, "cells": 125, "mean_from_the_stack_with_no_layer": 0.718}, "r2SCAN": {"vacuum_step_hafnia_less_silica_eV": -1.619, "slab_gap_eV": 4.0, "highest_filled_state_shares": {"O": 0.95, "Si": 0.01, "Hf": 0.02, "Al": 0.03}, "lowest_empty_state_shares": {"O": 0.39, "Si": 0.0, "Hf": 0.6, "Al": 0.0}, "threshold_shift_V": 0.919, "largest_force_left_eV_per_angstrom": 0.089, "dopants": {"Al": {"effective_coordination_number": 4.36, "oxygen_bond_angstrom": 1.805, "share_of_its_oxygens_on_Si": 0.33, "share_of_its_oxygens_on_Hf": 0.58}}, "Si_O_Si_bridges": 42, "oxygens_on_one_Si": 12, "O_O_bonds": 0}, "structure_from_the_learned_potentials": {"cell_angstrom": [10.5, 10.5, 30.0], "elements": "O O O O O O Si Si O Si Si O Si Si O O O Si O O O O O Si O Si O O O O O O Si O O Si Si Si O Si O O O O Si O O O Si O O Si Si Si O Si O O O Si O Si O O O Si O O O Si O O O Hf O Hf O O Hf O O O O O Hf Hf O O O O O O Hf O Hf O O O O Hf O O O O O O Hf Hf Hf Hf O O Hf O O O Hf Hf O O O Hf O O O Hf Hf Hf O Hf O O O Hf Hf O O Hf O O O O O Hf O Al Al O O O O O O O Al Al O O Al O Al O Al O O Al Al Al Al O O O Al O", "tags": "010010110101110000001111100001100101110110010101000011100010001111111111211221122212122212112112111122211112121122222122212122222121121112112111111111111111111111111111111111", "positions_angstrom": [[6.141, 8.973, 7.682], [7.927, 2.938, 13.922], [9.391, 1.949, 9.442], [10.166, 5.298, 6.636], [0.695, 7.706, 10.214], [6.963, 2.756, 8.795], [8.323, 3.203, 9.62], [10.028, 0.088, 12.697], [1.742, 6.793, 5.864], [4.271, 8.487, 10.769], [8.683, 5.002, 7.243], [8.88, 0.291, 11.544], [7.732, 3.95, 12.718], [0.664, 3.965, 14.917], [5.403, 3.307, 6.837], [3.148, 7.397, 8.041], [1.824, 9.548, 8.366], [3.17, 6.574, 6.637], [3.683, 3.306, 8.815], [4.172, 9.455, 9.432], [4.854, 9.214, 12.088], [6.346, 4.756, 12.97], [8.928, 7.518, 11.52], [3.245, 3.888, 10.327], [5.159, 7.225, 10.401], [0.199, 6.823, 6.387], [8.494, 9.266, 6.958], [4.538, 7.1, 5.908], [6.724, 8.22, 5.387], [2.481, 2.881, 11.354], [2.344, 5.263, 10.321], [7.877, 6.436, 7.021], [0.592, 8.653, 8.952], [2.905, 7.782, 11.273], [10.077, 9.801, 9.436], [9.028, 0.412, 9.932], [10.491, 7.774, 11.673], [4.56, 9.206, 13.676], [7.638, 0.006, 9.197], [7.837, 6.498, 12.157], [1.401, 0.168, 19.168], [3.407, 5.007, 6.888], [8.854, 4.558, 8.816], [0.864, 6.559, 12.32], [5.357, 8.448, 6.326], [8.733, 5.28, 12.82], [4.016, 9.436, 6.668], [0.633, 3.492, 13.369], [8.147, 7.855, 6.176], [7.968, 3.675, 6.557], [6.979, 1.038, 6.849], [7.304, 10.127, 7.67], [1.608, 2.368, 12.677], [5.63, 5.714, 10.257], [4.094, 0.176, 14.035], [4.506, 4.257, 7.804], [0.11, 7.644, 7.789], [5.345, 5.358, 8.717], [6.988, 7.312, 13.241], [3.329, 9.028, 8.116], [9.567, 7.525, 5.409], [6.842, 2.643, 7.185], [7.986, 3.323, 11.206], [9.52, 0.181, 14.212], [4.65, 2.2, 15.701], [4.07, 1.776, 14.253], [4.68, 4.514, 11.007], [1.589, 3.39, 16.052], [7.129, 5.847, 10.796], [2.293, 6.31, 11.582], [0.229, 9.123, 12.499], [0.684, 1.145, 12.227], [10.383, 3.59, 24.611], [3.214, 9.677, 18.91], [10.259, 0.03, 21.01], [10.381, 10.281, 23.086], [5.131, 9.162, 22.798], [6.922, 5.3, 20.915], [5.16, 6.53, 20.442], [5.13, 6.44, 22.599], [5.132, 3.911, 22.789], [6.879, 3.591, 24.608], [3.386, 2.676, 20.328], [8.631, 9.166, 22.793], [5.178, 1.394, 20.448], [6.881, 5.029, 23.079], [10.384, 6.397, 24.551], [10.379, 1.147, 24.562], [6.914, 0.07, 20.908], [1.63, 9.161, 22.794], [10.483, 5.262, 20.884], [10.168, 9.261, 17.166], [1.63, 7.688, 24.183], [3.367, 0.177, 20.912], [5.074, 5.03, 16.674], [8.632, 3.916, 22.797], [8.745, 7.916, 18.87], [1.6, 8.157, 18.72], [6.67, 7.829, 20.199], [9.186, 0.312, 16.195], [5.139, 1.19, 22.602], [8.631, 6.443, 22.596], [3.378, 8.837, 24.613], [5.196, 10.339, 19.055], [3.602, 7.871, 20.214], [10.464, 6.68, 16.987], [7.038, 3.922, 19.178], [1.631, 2.442, 24.187], [7.006, 9.403, 18.953], [5.13, 7.69, 24.186], [1.929, 5.651, 18.826], [6.854, 2.637, 20.773], [10.383, 5.027, 23.079], [3.382, 6.394, 24.555], [1.636, 6.438, 22.597], [10.379, 8.838, 24.61], [3.381, 10.275, 23.085], [10.368, 9.345, 19.288], [6.88, 6.397, 24.554], [6.881, 8.839, 24.611], [8.632, 1.196, 22.602], [1.629, 1.583, 20.571], [1.633, 3.909, 22.793], [8.787, 5.175, 19.062], [3.382, 3.588, 24.61], [3.382, 5.027, 23.08], [8.63, 7.693, 24.181], [5.133, 2.443, 24.184], [3.384, 1.146, 24.554], [8.616, 1.424, 20.544], [1.627, 1.189, 22.604], [3.878, 9.037, 17.228], [2.998, 1.242, 17.756], [6.881, 10.281, 23.086], [8.708, 6.59, 20.441], [10.356, 2.576, 20.933], [5.501, 5.483, 18.742], [8.632, 2.443, 24.188], [7.86, 1.686, 16.4], [0.106, 1.38, 16.853], [6.886, 1.148, 24.562], [3.353, 5.282, 20.846], [2.979, 6.682, 16.349], [1.773, 6.815, 20.482], [2.477, 1.992, 13.968], [1.638, 6.811, 17.517], [10.118, 3.885, 19.671], [8.524, 7.119, 15.517], [1.046, 5.615, 14.795], [8.655, 0.064, 18.99], [10.465, 7.806, 20.685], [4.728, 2.687, 13.124], [5.702, 8.946, 14.807], [3.544, 7.976, 14.269], [6.891, 7.629, 14.957], [1.514, 2.194, 17.348], [7.547, 9.084, 16.955], [3.151, 5.608, 12.809], [9.884, 6.009, 15.483], [1.241, 3.167, 18.938], [4.389, 2.204, 17.402], [6.86, 4.203, 16.699], [2.878, 4.139, 19.319], [4.197, 4.966, 14.825], [5.656, 2.395, 18.628], [4.668, 4.423, 13.119], [4.322, 8.007, 15.974], [2.846, 6.167, 14.562], [7.95, 3.212, 15.645], [5.714, 6.876, 16.128], [8.756, 2.809, 19.04], [9.597, 4.244, 15.513], [9.011, 7.94, 17.096], [3.717, 3.875, 17.732]]}, "structure_after_r2SCAN": {"cell_angstrom": [10.5, 10.5, 30.0], "elements": "O O O O O O Si Si O Si Si O Si Si O O O Si O O O O O Si O Si O O O O O O Si O O Si Si Si O Si O O O O Si O O O Si O O Si Si Si O Si O O O Si O Si O O O Si O O O Si O O O Hf O Hf O O Hf O O O O O Hf Hf O O O O O O Hf O Hf O O O O Hf O O O O O O Hf Hf Hf Hf O O Hf O O O Hf Hf O O O Hf O O O Hf Hf Hf O Hf O O O Hf Hf O O Hf O O O O O Hf O Al Al O O O O O O O Al Al O O Al O Al O Al O O Al Al Al Al O O O Al O", "tags": "010010110101110000001111100001100101110110010101000011100010001111111111211221122212122212112112111122211112121122222122212122222121121112112111111111111111111111111111111111", "positions_angstrom": [[6.141, 8.973, 7.682], [8.25, 2.954, 13.845], [9.391, 1.949, 9.442], [10.166, 5.298, 6.636], [0.848, 7.713, 10.191], [6.963, 2.756, 8.795], [8.336, 3.198, 9.596], [10.161, 0.083, 12.627], [1.742, 6.793, 5.864], [4.387, 8.489, 10.729], [8.683, 5.002, 7.243], [8.952, 0.295, 11.544], [7.943, 3.971, 12.672], [1.068, 3.942, 14.849], [5.403, 3.307, 6.837], [3.148, 7.397, 8.041], [1.824, 9.548, 8.366], [3.17, 6.574, 6.637], [3.683, 3.306, 8.815], [4.172, 9.455, 9.432], [5.215, 9.149, 11.943], [6.572, 4.766, 12.982], [9.075, 7.512, 11.429], [3.356, 3.901, 10.325], [5.178, 7.208, 10.261], [0.199, 6.823, 6.387], [8.494, 9.266, 6.958], [4.538, 7.1, 5.908], [6.724, 8.22, 5.387], [2.618, 2.853, 11.299], [2.492, 5.296, 10.326], [7.877, 6.436, 7.021], [0.592, 8.653, 8.952], [3.044, 7.835, 11.354], [10.077, 9.801, 9.436], [9.034, 0.412, 9.929], [10.629, 7.757, 11.64], [4.921, 9.184, 13.526], [7.638, 0.006, 9.197], [7.998, 6.529, 12.154], [1.839, 0.199, 18.949], [3.407, 5.007, 6.888], [8.854, 4.558, 8.816], [1.01, 6.562, 12.309], [5.357, 8.448, 6.326], [8.941, 5.286, 12.697], [4.016, 9.436, 6.668], [0.901, 3.462, 13.321], [8.147, 7.855, 6.176], [7.968, 3.675, 6.557], [6.979, 1.038, 6.849], [7.304, 10.127, 7.67], [1.796, 2.297, 12.611], [5.722, 5.728, 10.228], [4.333, 0.129, 13.777], [4.506, 4.257, 7.804], [0.11, 7.644, 7.789], [5.345, 5.358, 8.717], [7.302, 7.372, 13.317], [3.329, 9.028, 8.116], [9.567, 7.525, 5.409], [6.842, 2.643, 7.185], [8.028, 3.332, 11.167], [9.704, 0.185, 14.154], [4.997, 2.096, 15.47], [4.318, 1.71, 14.06], [4.826, 4.498, 10.991], [2.085, 3.419, 15.926], [7.192, 5.932, 10.813], [2.452, 6.338, 11.59], [0.352, 9.117, 12.45], [0.817, 1.127, 12.142], [10.88, 3.61, 24.358], [3.655, 9.716, 18.681], [10.691, 0.025, 20.759], [10.878, 10.3, 22.832], [5.629, 9.182, 22.545], [7.415, 5.317, 20.672], [5.634, 6.561, 20.224], [5.628, 6.46, 22.346], [5.629, 3.93, 22.536], [7.376, 3.611, 24.355], [3.889, 2.719, 20.118], [9.128, 9.185, 22.539], [5.66, 1.408, 20.185], [7.378, 5.049, 22.826], [10.881, 6.416, 24.297], [10.876, 1.167, 24.309], [7.422, 0.064, 20.627], [2.127, 9.18, 22.54], [10.97, 5.271, 20.646], [10.641, 9.275, 16.963], [2.128, 7.708, 23.929], [3.853, 0.213, 20.666], [5.529, 5.122, 16.491], [9.129, 3.935, 22.543], [9.174, 7.954, 18.641], [2.066, 8.179, 18.533], [7.145, 7.856, 19.995], [9.564, 0.354, 16.13], [5.636, 1.209, 22.348], [9.128, 6.462, 22.343], [3.875, 8.856, 24.359], [5.668, 10.31, 18.808], [4.085, 7.892, 19.982], [10.918, 6.692, 16.851], [7.511, 3.938, 18.937], [2.128, 2.461, 23.934], [7.467, 9.41, 18.744], [5.628, 7.709, 23.932], [2.397, 5.662, 18.624], [7.341, 2.638, 20.526], [10.88, 5.047, 22.826], [3.879, 6.413, 24.301], [2.133, 6.457, 22.343], [10.877, 8.857, 24.356], [3.878, 10.294, 22.831], [10.835, 9.349, 19.06], [7.378, 6.417, 24.3], [7.379, 8.858, 24.358], [9.129, 1.215, 22.348], [2.133, 1.629, 20.327], [2.13, 3.928, 22.539], [9.275, 5.2, 18.822], [3.88, 3.608, 24.356], [3.879, 5.046, 22.826], [9.128, 7.712, 23.928], [5.63, 2.463, 23.93], [3.881, 1.166, 24.3], [9.107, 1.438, 20.281], [2.124, 1.208, 22.351], [4.188, 9.135, 16.963], [3.472, 1.295, 17.632], [7.379, 10.3, 22.833], [9.176, 6.602, 20.198], [10.843, 2.587, 20.698], [5.968, 5.508, 18.551], [9.129, 2.462, 23.935], [8.216, 1.709, 16.332], [0.545, 1.432, 16.635], [7.383, 1.168, 24.308], [3.842, 5.305, 20.612], [3.428, 6.708, 16.224], [2.25, 6.836, 20.265], [2.697, 1.874, 13.866], [2.085, 6.833, 17.347], [10.602, 3.907, 19.443], [8.975, 7.084, 15.376], [1.442, 5.59, 14.711], [9.109, 0.095, 18.669], [10.926, 7.806, 20.448], [4.9, 2.67, 12.933], [6.019, 9.057, 14.721], [3.943, 7.934, 14.118], [7.363, 7.886, 15.03], [1.97, 2.186, 17.17], [7.993, 9.023, 16.612], [3.368, 5.606, 12.749], [10.298, 5.976, 15.382], [1.735, 3.191, 18.737], [4.852, 2.235, 17.17], [7.29, 4.236, 16.555], [3.373, 4.169, 19.098], [4.542, 4.954, 14.717], [6.122, 2.391, 18.399], [4.899, 4.396, 13.002], [4.722, 8.056, 15.796], [3.224, 6.166, 14.478], [8.375, 3.213, 15.548], [6.133, 6.989, 16.07], [9.247, 2.841, 18.809], [10.014, 4.215, 15.469], [9.514, 7.941, 16.881], [4.219, 3.912, 17.526]]}, "run_times": ["melt and quench of 2 cells with the learned potential PET-MAD, 64 runs (174 atoms): 3,056 to 6,190 s each on 4 vCPUs (AMD EPYC).", "r²SCAN relaxation, 128 runs (174 atoms): 103 to 1,002 s each on 16 vCPUs (AMD EPYC, Intel Xeon).", "HSE06 single point, 4 runs (174 atoms): 357 to 930 s each on 16 vCPUs (AMD EPYC, Intel Xeon)."]}